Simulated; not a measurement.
{"what": "The passage of one Zn atom through monolayer 1H-WS₂ with one W vacancy.", "series": ["Metals through monolayer 1H-WS₂ with one W vacancy (the metal changes)", "Zn through openings in monolayer 1H-WS₂ (the opening changes)", "Zn through sheets with one metal vacancy (the sheet changes)"], "method": "Plane-wave PAW DFT in our DFT code, with a smooth cutoff about 360 eV, Gaussian smearing of 0.01 eV, a dipole correction and a search for lower electronic states at each minimum and top. Structures, and every value that names no other method, are from r²SCAN+rVV10 on Γ alone, at its own lattice constant. The values of HSE06+rVV10, rev-vdW-DF2, RPBE are single points at those structures, and not their own minima or saddles. HSE06's rVV10 has our DFT code's own fitted damping. RPBE has no dispersion. Each value under energies includes the change that r²SCAN+rVV10 gave on a Γ-centred 3×3 k-mesh. The periodic cell is neutral, with one guest, and the sheet free-standing, with no substrate, metal film or field. Energies are static, with no zero-point or thermal terms, and with collinear spin and no spin–orbit coupling.", "search": "The learned potential PET-MAD-S 1.6 proposed the structures: it dropped the atom on up to ten spots of each face (or of one, where they're alike) and put it at 16 random places in the sheet, all within 2.4 Å of the defect's middle. The minima and tops given here were then relaxed in r²SCAN+rVV10, with every atom free and the cell fixed, the tops by a climbing elastic band. The atom was also dropped into the widest channel in r²SCAN+rVV10 itself. The path is the lowest over all those hops, which may be joined through copies by symmetry. Hops that looked far lower than the highest weren't climbed. No path was tried on which the atom stays behind in place of one of the sheet's, so a lower route may exist.", "lab_check": "The barriers are unchecked, as we found no measured one for a metal's passage through a known opening. Against related measurements, mostly on supported sheets or bulk crystals, r²SCAN+rVV10 missed two of our marks. Taking a top under the free atom's energy plus 0.3 eV as passable, it gave 4 of 5 reported outcomes (3 of them inferred with DFT's help), but not the only one that was blocked, Au at bilayer silica. For K on graphene it gave a binding 46% (0.46 eV) stronger, and a height just over 7% lower, than those on graphite, against marks of 25% and 7%. It met our marks on 6 bond lengths in graphene's holes (1.2% off on average; 4 are EXAFS fits of N-doped carbon powders) and on adatoms' sites and magnetism (5 of 6 right, but not Co's site).", "known_errors": "The search can miss a lower path or minimum. A second one, with other random starts and twice the effort, moved 5 of 58 random cases' barriers by over 0.1 eV: one down by 0.4 eV (53%), and four up by 8 to 14%. Another learned potential led DFT to a barrier over 0.1 eV lower in 2 of 27 (by 4 to 5%), and to such a deeper minimum in 1 of 28 (by 7% of its binding). Cells about twice as large moved 10 barriers by 0.05 eV on average (1.5% of their mean, but 45% of the smallest), and their binding energies by up to 7%, though the cases that depend most on the k-mesh weren't among them. In 4 cases VASP, on the same structures, differed by up to 0.02 eV in the barrier (at most 8%) and up to 0.13 eV in the binding energy (29% of that one).", "definitions": "A minimum counts if the guest has pulled none of the sheet's atoms from its place and lies within 3.2 Å of the defect's axis, or else only where no other was found. A landing is the lowest such one that an atom dropped from that side relaxed into, which can lie within the sheet, or at which the proposed paths stopped at over 2.1 Å from the middle on that side, if the way from there has the same top. A barrier is the path's top over that landing, so it leaves out the energy to get away again afterwards. The binding energy is the free atom's and the empty sheet's, less that of the deepest minimum that counts, which needn't lie on the path. A height is over the sheet's middle plane, as that lies about the atom. The solid metal is hcp Zn.", "empty_sheet": {"cell": "W26S54", "unstrained_lattice_constant_A": 3.17, "faces_are_alike": true, "widest_straight_channel_radius_to_the_nuclei_A": 1.91, "cell_moment_muB": {"r²SCAN+rVV10": 0.0, "HSE06+rVV10": 0.0, "rev-vdW-DF2": 0.0, "RPBE": 0.0}, "highest_filled_and_lowest_empty_level_from_the_upper_vacuum_eV": {"r²SCAN+rVV10": [-5.85, -5.22], "HSE06+rVV10": [-6.18, -5.13]}, "about": "This is the lowest form that was found from starts near the plain cut. One whose atoms have hopped to other sites could be lower.", "largest_move_as_the_opening_relaxed_A": 0.09}, "free_atom_moment_muB": {"r²SCAN+rVV10": 0.0, "HSE06+rVV10": 0.0, "rev-vdW-DF2": 0.0, "RPBE": 0.0}, "outcome": "From above the atom relaxes as far as it does from below, so no barrier was found on the way in. What holds it back is the depth of its minimum. In r²SCAN+rVV10 the opening holds the atom 3.3 eV more tightly than the perfect sheet does, so getting away costs more than passing.", "energies": {"barrier_from_above_eV": {"r²SCAN+rVV10": 0.0}, "binding_energy_eV": {"r²SCAN+rVV10": 3.44, "HSE06+rVV10": 3.77, "rev-vdW-DF2": 2.51, "RPBE": 1.97}, "deepest_minimum_over_the_solid_metal_eV": {"r²SCAN+rVV10": -1.76}, "deepest_minimum_over_an_adatom_on_the_perfect_sheet_eV": {"r²SCAN+rVV10": -3.27, "HSE06+rVV10": -3.57, "rev-vdW-DF2": -2.37, "RPBE": -2.09}}, "agreement": {"binding_energy": "The 4 functionals span 1.80 eV (52% of r²SCAN+rVV10's value), and agree on the sign."}, "landing_from_above": {"height_A": -0.0, "nearest_neighbours_A": {"S": [2.47, 2.47, 2.5, 2.5, 2.5, 2.5], "W": [3.21, 3.21, 3.24, 3.24, 3.25, 3.25]}, "guest_hirshfeld_moment_muB": 0.0, "guest_bader_charge_e": 0.99, "largest_move_of_a_sheet_atom_A": 0.09, "cell_moment_muB": {"r²SCAN+rVV10": 0.0, "HSE06+rVV10": 0.0, "rev-vdW-DF2": 0.0, "RPBE": 0.0}, "highest_filled_and_lowest_empty_level_from_the_upper_vacuum_eV": {"r²SCAN+rVV10": [-5.58, -5.23], "HSE06+rVV10": [-5.85, -5.12]}}, "structures": {"about": "Cartesian positions in Å, from r²SCAN+rVV10, of the guest and of 24 of the sheet's atoms about its way.", "cell": [[14.265, 8.236, 0.0], [-14.265, 8.236, 0.0], [0.0, 0.0, 17.0]], "empty": ["W 3.18 -0.07 0.00", "S 4.80 -0.94 1.56", "S 4.80 -0.94 -1.56", "S -3.12 1.80 1.54", "S -3.12 1.80 -1.54", "S 1.66 -0.96 1.56", "S 1.66 -0.96 -1.56", "W -1.53 2.79 0.00", "S 0.00 1.92 1.56", "S 0.00 1.91 -1.56", "S -1.59 4.62 -1.56", "W 1.53 2.79 0.00", "S 3.12 1.80 1.54", "S 3.12 1.80 -1.54", "S 1.59 4.62 1.56", "S 1.59 4.62 -1.56", "W -1.65 -2.72 0.00", "S 0.00 -3.61 1.54", "S 0.00 -3.61 -1.54", "W 1.65 -2.72 0.00", "S 3.21 -3.69 -1.56", "W -3.18 -0.07 0.00", "S -1.66 -0.96 1.56", "S -1.66 -0.96 -1.56"], "landing_from_above": ["Zn 0.02 0.01 0.00", "W 3.24 -0.10 0.00", "S 4.82 -0.95 1.58", "S 4.82 -0.95 -1.57", "S -3.16 1.83 1.55", "S -3.16 1.83 -1.55", "S 1.70 -0.99 1.57", "S 1.70 -0.99 -1.57", "W -1.61 2.82 0.00", "S -0.01 1.96 1.57", "S 0.00 1.96 -1.57", "S -1.60 4.63 -1.57", "W 1.54 2.85 0.00", "S 3.11 1.80 1.53", "S 3.11 1.80 -1.53", "S 1.59 4.65 1.58", "S 1.59 4.64 -1.57", "W -1.62 -2.77 0.00", "S 0.00 -3.65 1.55", "S 0.00 -3.65 -1.55", "W 1.64 -2.81 0.00", "S 3.21 -3.70 -1.57", "W -3.21 -0.02 0.00", "S -1.63 -0.94 1.56", "S -1.64 -0.94 -1.56"]}, "run_times": ["relaxation with r²SCAN+rVV10 in our DFT code (3 atoms): 5 s on 8 vCPUs (AMD EPYC).", "starting structures, relaxed by the learned potential PET-MAD-S 1.6 (80 atoms): 46 s on 4 vCPUs (AMD EPYC).", "r²SCAN+rVV10 relaxations in our DFT code, with searches for lower electronic states, 25 runs (80 to 81 atoms): 65 to 297 s each on 16 vCPUs (AMD EPYC).", "a search for resting places and paths, by the learned potential PET-MAD-S 1.6 (81 atoms): 122 s on 8 vCPUs (Intel Xeon).", "single points in our DFT code, with searches for lower electronic states, by r²SCAN+rVV10, rev-vdW-DF2, RPBE, 3 runs (1 to 81 atoms): 23 to 606 s each on 16 vCPUs (AMD EPYC).", "HSE06+rVV10 single point in our DFT code, started from r²SCAN+rVV10's, with searches for lower electronic states, 3 runs (1 to 81 atoms): 18 to 38 s each on one H200.", "r²SCAN+rVV10 relaxation of the solid metal in our DFT code (2 atoms): 17 s on 8 vCPUs (AMD EPYC)."]}